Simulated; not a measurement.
{"material": "Hf0.5Zr0.5O2 with Ca on 3.12% of the cation sites and compensating vacancies on 1.56% of the O sites, as a (111) film at +1% biaxial strain", "series": ["Hf0.5Zr0.5O2 with 1 X on cation sites and 1 anion vacancy, in a cell of 32 formula units, as a (111) film at +1% strain: the element X changes", "Hf0.5Zr0.5O2 with 1 Ca on cation sites and 1 anion vacancy, in a cell of 32 formula units, as a (111) film: the strain changes", "Fluorite oxides with 1 Ca on cation sites and 1 anion vacancy, in a cell of 32 formula units, as a (111) film at +1% strain: the host changes"], "method": "Plane-wave PAW DFT in our DFT code, with static nuclei, in a neutral periodic cell of 32 formula units, Zr16Hf15CaO63. Structures were searched with the learned potential PET-MAD, which also proposed the steps, and relaxed on r²SCAN+rVV10's forces at the k-point (¼, ¼, ¼). Values in r²SCAN, PBEsol and LDA are each relaxed again in that functional, on its own lattice, and HSE06's are single points on the r²SCAN+rVV10 structures. Energies, gaps and charges are taken on four k-points that include Γ, after a search for lower electronic states, which also tries spin in the main method, and in the others if the gap is narrow. A gap is between the last filled and the first empty level there, a defect's included. The smooth cutoff is centred at 570 eV, or 510 eV in HSE06. The film is a bulk cell with no surfaces, whose plane is held at this strain from the same composition's stress-free polar phase (positive is tensile). It can stretch and shear out of that plane. The polar phase's long axis is a, its polar and spacer layers alternate along b, and its polar axis is c. Space groups are those of the pure oxides. The starting state was tested for a plateau by relaxing its atoms further, towards 0.001 eV/Å, and then its cell if they moved, and any fall of over 0.5 meV per formula unit was kept. The reversed states and any minimum on a route weren't tested so. The cations are in one fixed quasi-random arrangement. Coordinations are Hoppe's effective ones, with their weighted bond lengths. The dopants' and vacancies' sites aren't searched again in the reversed state, so it can differ in energy. Uniform reversal is a climbing elastic band on which the rows of anions along c are held in step, as is the ions' net shift along a and b. The atoms are otherwise free. A barrier is its top over the starting state. That top wasn't tested for a second unstable direction, so a lower way may lie beside it. The polarisation is half the charge that a reversal moves along c, by Berry phases. Those phases, and the images' and the reversed state's energies, are at (¼, ¼, ¼). The steepest slope is the field along c at which the band's own path would run downhill throughout. Nothing is relaxed in a field, so it only estimates the intrinsic coercive field. Real films switch by nuclei and moving walls, at lower fields. The free path holds no atoms, and its barrier depends on the cell's size. It was searched with PET-MAD, on which its way between the saddles rests. The other methods have only the saddle that is highest in the main one.", "known_errors": ["The checks against measurements give mean differences, for r²SCAN+rVV10 unless another method is named. Our marks were set beforehand. A value's is in brackets, and changes between compositions or stresses have to be within 50% of their size, with 80% going the right way.", "The polarisation by the tetragonal route, against spontaneous ones inferred from Y-doped HfO2 films: 12% off on 3 values (mark 20%). This met our marks.", "That polarisation, against √3 times the remanent one of (111) HfO2 films with Ce, Y or Zr: 2.1 times as large on 5 values (mark 20%); the changes are 46% off; 2 of 2 go the right way. This missed our marks. A remanent value counts only the part of a film that is polar and switches.", "The steepest slope of a uniform reversal's energy against its polarisation, on the route where it's least, against the coercive fields along c of (111) HfO2 films with Ce, Y or Zr: 7.7 times as large on 5 values (mark 50%). This missed our marks. Films switch by nuclei and moving walls.", "Barriers have no measured values. Other dopants weren't checked, nor the effects of vacancies or strain.", "VASP's r²SCAN+rVV10 differs by 4% on 22 barriers (of 74 meV per formula unit on average).", "In undoped crystals, on 24 barriers (of 106 meV per formula unit on average), the differences from the RPA are 5% for r²SCAN+rVV10, 7% for r²SCAN, 5% for PBEsol, 9% for LDA and 12% for HSE06.", "The free path is searched twice, the second time harder, and the lower sound one is kept. ", "Our DFT code warns that the Berry phases' mesh is coarse, but 2×2×4 k-points changed 15 polarisations by 0.3% at most.", "Another quasi-random arrangement of the dopants changed 48 uniform barriers by 11% on average, and 37 meV per formula unit at most."], "starting_state": {"r²SCAN+rVV10": {"a_b_c_A": [5.274, 5.069, 5.099], "angles_deg": [90.7, 90.7, 90.6], "volume_per_cation_site_A3": 34.07, "by_element": {"Ca": {"coordination": 6.0, "bond_A": 2.308, "bader_charge_e": 1.58}, "Hf": {"coordination": 6.7, "bond_A": 2.134, "bader_charge_e": 2.73}, "Zr": {"coordination": 6.6, "bond_A": 2.148, "bader_charge_e": 2.69}, "O": {"coordination": 3.4, "bond_A": 2.143, "bader_charge_e": -1.36}}, "mean_anion_shifts_from_fluorite_A": {"tetragonal_along_a": 0.347, "polar_along_c": 0.266, "antipolar_along_c": 0.263}, "mean_stress_in_the_plane_GPa": 3.6}, "gap_eV": {"r²SCAN+rVV10": 3.95, "HSE06": 5.09}}, "uniform_reversal": {"by the tetragonal structure": {"motion": "The threefold oxygens go back through their fluorite sites, and the same layers end polar.", "barrier_meV_per_formula_unit": {"r²SCAN+rVV10": 39.1, "r²SCAN": 41.0, "PBEsol": 38.1, "LDA": 35.0, "HSE06": 40.3}, "polarisation_uC_per_cm2": {"r²SCAN+rVV10": 46.6, "r²SCAN": 44.9, "PBEsol": 47.4, "LDA": 49.3}, "steepest_slope_as_a_field_there_and_back_MV_per_cm": {"r²SCAN+rVV10": [10.4, 7.6], "r²SCAN": [10.9, 7.3], "PBEsol": [10.2, 7.5], "LDA": [9.3, 7.2]}, "reversed_state's_energy_meV_per_formula_unit": {"r²SCAN+rVV10": 13.6, "r²SCAN": 12.8, "PBEsol": 12.1, "LDA": 12.5}, "r²SCAN+rVV10": {"tetragonal_minimum": "yes", "polarisation_normal_to_the_film_uC_per_cm2": 26.8, "anions'_mean_travel_against_the_cations_A": 0.512, "effective_charge_of_an_anion_over_that_travel_e": -1.96, "images": {"charge_switched_uC_per_cm2": [0.0, 6.2, 12.9, 20.3, 28.9, 39.6, 49.2, 58.3, 68.5, 74.7, 81.0, 87.2, 93.2], "energy_meV_per_formula_unit": [0.0, 6.4, 20.5, 33.9, 38.9, 34.4, 30.8, 34.4, 38.2, 36.0, 28.3, 18.4, 13.6], "largest_force_left_eV_per_A": 0.03}}, "top": {"r²SCAN+rVV10": {"a_b_c_A": [5.226, 5.089, 5.091], "angles_deg": [90.6, 91.4, 91.0], "volume_per_cation_site_A3": 33.83, "by_element": {"Ca": {"coordination": 6.6, "bond_A": 2.333, "bader_charge_e": 1.59}, "Hf": {"coordination": 6.3, "bond_A": 2.122, "bader_charge_e": 2.73}, "Zr": {"coordination": 6.4, "bond_A": 2.149, "bader_charge_e": 2.69}, "O": {"coordination": 3.2, "bond_A": 2.139, "bader_charge_e": -1.36}}, "mean_anion_shifts_from_fluorite_A": {"tetragonal_along_a": 0.286, "polar_along_c": 0.099, "antipolar_along_c": 0.079}, "mean_stress_in_the_plane_GPa": 2.1}, "gap_eV": {"r²SCAN+rVV10": 4.39, "HSE06": 5.54}}}, "with the layers changing roles": {"motion": "The spacer layers turn polar as the polar ones turn into spacers. Halfway is the Pbcn structure, or the tetragonal one where the antipolar shift vanishes.", "barrier_meV_per_formula_unit": {"r²SCAN+rVV10": 49.7, "r²SCAN": 48.7, "PBEsol": 48.1, "LDA": 46.3, "HSE06": 48.9}, "polarisation_uC_per_cm2": {"r²SCAN+rVV10": 47.6, "r²SCAN": 45.7, "PBEsol": 48.2, "LDA": 50.3}, "steepest_slope_as_a_field_there_and_back_MV_per_cm": {"r²SCAN+rVV10": [10.0, 10.1], "r²SCAN": [9.9, 10.0], "PBEsol": [9.7, 9.9], "LDA": [9.0, 9.4]}, "reversed_state's_energy_meV_per_formula_unit": {"r²SCAN+rVV10": 13.5, "r²SCAN": 12.7, "PBEsol": 14.0, "LDA": 15.8}, "antipolar_shift_near_halfway_A": {"r²SCAN+rVV10": 0.02, "r²SCAN": 0.02, "PBEsol": 0.01, "LDA": 0.03}, "r²SCAN+rVV10": {"polarisation_normal_to_the_film_uC_per_cm2": 27.4, "anions'_mean_travel_against_the_cations_A": 0.525, "effective_charge_of_an_anion_over_that_travel_e": -1.96, "images": {"charge_switched_uC_per_cm2": [0.0, 1.3, 4.5, 9.3, 17.9, 30.4, 51.0, 68.7, 78.6, 86.1, 90.8, 93.7, 95.3], "energy_meV_per_formula_unit": [0.0, 0.5, 3.3, 11.8, 29.2, 39.5, 35.6, 49.5, 40.6, 25.0, 16.6, 14.0, 13.5], "largest_force_left_eV_per_A": 0.06}}, "top": {"r²SCAN+rVV10": {"a_b_c_A": [5.242, 5.082, 5.093], "angles_deg": [90.6, 91.2, 90.9], "volume_per_cation_site_A3": 33.9, "by_element": {"Ca": {"coordination": 6.5, "bond_A": 2.324, "bader_charge_e": 1.58}, "Hf": {"coordination": 6.2, "bond_A": 2.12, "bader_charge_e": 2.73}, "Zr": {"coordination": 6.3, "bond_A": 2.141, "bader_charge_e": 2.69}, "O": {"coordination": 3.2, "bond_A": 2.135, "bader_charge_e": -1.36}}, "mean_anion_shifts_from_fluorite_A": {"tetragonal_along_a": 0.296, "polar_along_c": -0.104, "antipolar_along_c": 0.099}, "mean_stress_in_the_plane_GPa": 1.6}, "gap_eV": {"r²SCAN+rVV10": 4.33, "HSE06": 5.47}}}, "across the cation planes": {"motion": "The threefold oxygens go on through a plane of cations, by the Pbcm structure. That moves charge the opposite way to the other two routes.", "barrier_meV_per_formula_unit": {"r²SCAN+rVV10": 154.8, "r²SCAN": 164.6, "PBEsol": 154.3, "LDA": 155.7, "HSE06": 179.9}, "polarisation_uC_per_cm2": {"r²SCAN+rVV10": 67.4, "r²SCAN": 68.6, "PBEsol": 67.0, "LDA": 67.0}, "steepest_slope_as_a_field_there_and_back_MV_per_cm": {"r²SCAN+rVV10": [18.3, 16.6], "r²SCAN": [18.5, 17.4], "PBEsol": [18.5, 17.1], "LDA": [19.9, 17.6]}, "reversed_state's_energy_meV_per_formula_unit": {"r²SCAN+rVV10": 0.2, "r²SCAN": 0.0, "PBEsol": 0.0, "LDA": 0.1}, "r²SCAN+rVV10": {"polarisation_normal_to_the_film_uC_per_cm2": 38.8, "anions'_mean_travel_against_the_cations_A": 0.722, "effective_charge_of_an_anion_over_that_travel_e": -2.01, "images": {"charge_switched_uC_per_cm2": [0.0, 7.0, 16.5, 28.6, 44.8, 65.5, 86.5, 104.0, 117.2, 127.2, 134.7], "energy_meV_per_formula_unit": [0.0, 7.2, 35.3, 81.9, 130.9, 154.3, 132.4, 84.7, 38.2, 8.9, 0.2], "largest_force_left_eV_per_A": 0.06}}, "top": {"r²SCAN+rVV10": {"a_b_c_A": [5.31, 5.011, 5.038], "angles_deg": [92.1, 91.0, 90.9], "volume_per_cation_site_A3": 33.49, "by_element": {"Ca": {"coordination": 5.3, "bond_A": 2.294, "bader_charge_e": 1.58}, "Hf": {"coordination": 6.2, "bond_A": 2.124, "bader_charge_e": 2.72}, "Zr": {"coordination": 6.0, "bond_A": 2.125, "bader_charge_e": 2.67}, "O": {"coordination": 3.1, "bond_A": 2.116, "bader_charge_e": -1.35}}, "mean_anion_shifts_from_fluorite_A": {"tetragonal_along_a": 0.348, "polar_along_c": 0.61, "antipolar_along_c": 0.609}, "mean_stress_in_the_plane_GPa": 4.0}, "gap_eV": {"r²SCAN+rVV10": 3.92, "HSE06": 4.98}}}}, "easiest_uniform_route": {"r²SCAN+rVV10": "by the tetragonal structure", "r²SCAN": "by the tetragonal structure", "PBEsol": "by the tetragonal structure", "LDA": "by the tetragonal structure", "HSE06": "by the tetragonal structure"}, "lowest_free_path_found": {"search": "PET-MAD relaxed 14 paths, towards 3 reversed states. The one that was kept, by its r²SCAN+rVV10 top, began as the route by the tetragonal structure, taken as a moving front. It has 2 high summits in PET-MAD, of which r²SCAN+rVV10 refined 1.", "barrier_meV_per_formula_unit": {"r²SCAN+rVV10": 36.2, "r²SCAN": 37.5, "PBEsol": 34.6, "LDA": 28.5, "HSE06": 37.5}, "r²SCAN+rVV10": {"barrier_eV_per_cell": 1.16, "barrier_over_the_lowest_uniform_one": 0.93, "rows_of_oxygen_at_the_top": {"under a fifth of the way": 0, "on their way": 8, "over four fifths of the way": 0}}, "top": {"r²SCAN+rVV10": {"a_b_c_A": [5.222, 5.088, 5.087], "angles_deg": [90.6, 91.5, 91.0], "volume_per_cation_site_A3": 33.77, "by_element": {"Ca": {"coordination": 6.6, "bond_A": 2.331, "bader_charge_e": 1.59}, "Hf": {"coordination": 6.3, "bond_A": 2.125, "bader_charge_e": 2.73}, "Zr": {"coordination": 6.5, "bond_A": 2.148, "bader_charge_e": 2.69}, "O": {"coordination": 3.2, "bond_A": 2.14, "bader_charge_e": -1.36}}, "mean_anion_shifts_from_fluorite_A": {"tetragonal_along_a": 0.282, "polar_along_c": 0.091, "antipolar_along_c": 0.067}, "mean_stress_in_the_plane_GPa": 2.0}, "gap_eV": {"r²SCAN+rVV10": 4.48, "HSE06": 5.63}}}, "changes": {"from": "Hf0.5Zr0.5O2 with Ca on 3.12% of the cation sites and compensating vacancies on 1.56% of the O sites, as a (111) film at 0% biaxial strain", "the barrier to uniform reversal by the tetragonal structure, in meV per formula unit": {"r²SCAN+rVV10": -10.4, "r²SCAN": -8.0, "PBEsol": -9.1, "LDA": -9.0, "HSE06": -7.2, "methods_agree_on_the_sign": "yes"}, "the barrier to uniform reversal with the layers changing roles, in meV per formula unit": {"r²SCAN+rVV10": -5.2, "r²SCAN": -5.3, "PBEsol": -5.0, "LDA": -4.7, "HSE06": -4.0, "methods_agree_on_the_sign": "yes"}, "the barrier to uniform reversal across the cation planes, in meV per formula unit": {"r²SCAN+rVV10": 3.2, "r²SCAN": 2.2, "PBEsol": 1.6, "LDA": 2.6, "HSE06": 1.2, "methods_agree_on_the_sign": "too close to tell"}, "the barrier on the lowest free path found, in meV per formula unit": {"r²SCAN+rVV10": -8.1, "r²SCAN": -7.1, "PBEsol": -7.7, "LDA": -9.0, "HSE06": -5.5, "methods_agree_on_the_sign": "yes"}, "the polarisation that reverses by the tetragonal structure, in μC/cm²": {"r²SCAN+rVV10": -2.2, "r²SCAN": -2.4, "PBEsol": -2.2, "LDA": -2.0, "methods_agree_on_the_sign": "yes"}, "the polarisation that reverses across the cation planes, in μC/cm²": {"r²SCAN+rVV10": 1.4, "r²SCAN": 1.5, "PBEsol": 1.3, "LDA": 1.2, "methods_agree_on_the_sign": "yes"}}, "r²SCAN+rVV10_structure_at_the_top_by_the_tetragonal_structure": {"cell_A": [[10.451, -0.015, -0.088], [-0.16, 10.176, -0.088], [-0.16, -0.015, 10.181]], "fractional_positions": {"Ca": "0.0041 0.0024 0.0167", "Hf": "0.0137 0.0120 0.5086; 0.9928 0.2507 0.7672; 0.0088 0.5051 0.5060; 0.9944 0.7535 0.2652; 0.2570 0.2461 0.5060; 0.2569 0.7492 0.5072; 0.4913 0.2513 0.2622; 0.4911 0.2536 0.7599; 0.5020 0.5015 0.0133; 0.5067 0.5077 0.5129; 0.4986 0.7471 0.2630; 0.7394 0.0126 0.7539; 0.7540 0.2461 0.0080; 0.7602 0.2437 0.5050; 0.7419 0.7444 0.0247", "Zr": "0.9943 0.2467 0.2583; 0.0026 0.5047 0.0199; 0.0067 0.7390 0.7526; 0.2494 0.9969 0.2557; 0.2400 0.0001 0.7592; 0.2525 0.2385 0.0058; 0.2480 0.4995 0.2607; 0.2403 0.4954 0.7667; 0.2522 0.7463 0.0110; 0.5053 0.0037 0.0093; 0.5048 0.0080 0.5075; 0.4961 0.7482 0.7577; 0.7448 0.0059 0.2531; 0.7464 0.4966 0.2667; 0.7474 0.5016 0.7654; 0.7585 0.7515 0.5169", "O": "0.1493 0.1334 0.1414; 0.1067 0.1390 0.3861; 0.1502 0.1310 0.6301; 0.1117 0.1323 0.8749; 0.0890 0.3880 0.1580; 0.1605 0.3936 0.4103; 0.0807 0.3903 0.6559; 0.1519 0.3798 0.9054; 0.1500 0.6256 0.1353; 0.1050 0.6379 0.3880; 0.1493 0.6357 0.6385; 0.1003 0.6190 0.8857; 0.1079 0.8727 0.1639; 0.1657 0.8974 0.4130; 0.0887 0.8891 0.6512; 0.1455 0.8681 0.8921; 0.3991 0.1185 0.1378; 0.3574 0.1234 0.3869; 0.3980 0.1211 0.6364; 0.3564 0.1150 0.8889; 0.3398 0.3631 0.1519; 0.4077 0.3692 0.4023; 0.3340 0.3611 0.6551; 0.4033 0.3652 0.9010; 0.3991 0.6175 0.1426; 0.3565 0.6235 0.3897; 0.3973 0.6184 0.6383; 0.3508 0.6172 0.8922; 0.3531 0.8695 0.1392; 0.4089 0.8701 0.3905; 0.3437 0.8675 0.6448; 0.4107 0.8663 0.8927; 0.6435 0.1291 0.1290; 0.6069 0.1315 0.3787; 0.6443 0.1393 0.6291; 0.6022 0.1328 0.8794; 0.5886 0.3836 0.1543; 0.6568 0.3855 0.4081; 0.5826 0.3980 0.6620; 0.6553 0.3909 0.9081; 0.6449 0.6268 0.1486; 0.6044 0.6361 0.3963; 0.6507 0.6370 0.6461; 0.5986 0.6375 0.8992; 0.5988 0.8764 0.1464; 0.6644 0.8878 0.4022; 0.5928 0.8910 0.6516; 0.6827 0.8954 0.9083; 0.8838 0.1312 0.1410; 0.8589 0.1137 0.3893; 0.8974 0.1169 0.6364; 0.8520 0.1278 0.8811; 0.8409 0.3742 0.1449; 0.9058 0.3650 0.4006; 0.8293 0.3583 0.6559; 0.9011 0.3793 0.8955; 0.8949 0.6242 0.1417; 0.8537 0.6183 0.3936; 0.9001 0.6102 0.6383; 0.8549 0.6557 0.8884; 0.8503 0.8689 0.1482; 0.9149 0.8600 0.4149; 0.8429 0.8577 0.6838"}}, "run_times": ["tighter r²SCAN+rVV10 relaxations of the phases in our DFT code, 6 runs (95 atoms): 63 to 174 s each on 8 vCPUs (AMD EPYC, Intel Xeon).", "one route's r²SCAN+rVV10 relaxations and elastic bands in our DFT code, with starts and steps from PET-MAD, 3 runs (95 atoms): 800 to 1,306 s each on 8 vCPUs (AMD EPYC).", "a search for paths with PET-MAD, and its r²SCAN+rVV10 saddles in our DFT code, 2 runs (95 atoms): 1,157 to 1,475 s each on 16 vCPUs (AMD EPYC, Intel Xeon).", "r²SCAN+rVV10 single points in our DFT code, with a search for lower electronic states and Bader charges (95 atoms): 2,754 s on 8 vCPUs (Intel Xeon).", "the phases, bands and saddle relaxed again in r²SCAN, in our DFT code, with steps from PET-MAD (95 atoms): 4,213 s on 8 vCPUs (Intel Xeon).", "tighter r²SCAN relaxations of the phases in our DFT code (95 atoms): 274 s on 8 vCPUs (AMD EPYC).", "r²SCAN single points in our DFT code, with a search for lower electronic states (95 atoms): 2,178 s on 8 vCPUs (Intel Xeon).", "the phases, bands and saddle relaxed again in PBEsol, in our DFT code, with steps from PET-MAD (95 atoms): 1,658 s on 8 vCPUs (AMD EPYC).", "tighter PBEsol relaxations of the phases in our DFT code (95 atoms): 280 s on 8 vCPUs (AMD EPYC).", "PBEsol single points in our DFT code, with a search for lower electronic states (95 atoms): 236 s on 8 vCPUs (AMD EPYC).", "the phases, bands and saddle relaxed again in LDA, in our DFT code, with steps from PET-MAD (95 atoms): 2,452 s on 8 vCPUs (Intel Xeon).", "tighter LDA relaxations of the phases in our DFT code (95 atoms): 307 s on 8 vCPUs (Intel Xeon).", "LDA single points in our DFT code, with a search for lower electronic states (95 atoms): 202 s on 8 vCPUs (Intel Xeon).", "HSE06 single points in our DFT code, with a search for lower electronic states (95 atoms): 3,059 s on 16 vCPUs (AMD EPYC).", "r²SCAN+rVV10 single points in our DFT code, with a search for lower electronic states and Berry phases (95 atoms): 2,764 s on 8 vCPUs (AMD EPYC).", "r²SCAN single points in our DFT code, with a search for lower electronic states and Berry phases (95 atoms): 2,941 s on 8 vCPUs (Intel Xeon).", "PBEsol single points in our DFT code, with a search for lower electronic states and Berry phases (95 atoms): 437 s on 8 vCPUs (AMD EPYC).", "LDA single points in our DFT code, with a search for lower electronic states and Berry phases (95 atoms): 711 s on 8 vCPUs (Intel Xeon)."]}